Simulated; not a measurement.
{"formula": "Pa2O2Se", "space_group": "P-3m1", "property": "plasma frequency and Fermi velocity", "method": {"name": "r²SCAN", "program": "The DFT code and BoltzTraP2 26.3.1", "known_error": "In our tests on 28 metals, its plasma frequencies missed the measured ones by 13% in the median and were mostly too high, most of all in the magnets Fe and FeSn, at 1.7 and 2.6 times the measured."}, "notes": ["BoltzTraP2 interpolated the bands from 827 irreducible k-points. The sums over the Fermi surface are at 300 K, without spin–orbit coupling, averaged over magnetic domains. The plasma frequency is Drude's, unscreened. All electrons are taken to have one mean free path λ, which isn't calculated. Correlations that make electrons heavier are left out.", "In reality an actinide's 5f bands are much changed by spin–orbit coupling and by correlation, which are left out, so these figures are only a rough guide wherever those bands reach the Fermi level.", "These are the figures of the magnetic order that is given, and can change much with that order.", "The remaining notes are on the crystal's structure and ground state.", "Few compounds of Pa have been made, so a missing competing phase is likelier than usual.", "A partly filled 5f shell has several states in r²SCAN, and a calculation can end in one that is up to 0.1 eV per atom above the lowest, with another gap and another ranking of the magnetic orders."], "caution": "The crystal's structure or ground state is in some doubt; see the notes after the results.", "structure": {"cell": {"a": 3.892, "c": 6.825}, "sites": [["Pa", "2d", "1/3", "2/3", 0.2859], ["O", "2d", "1/3", "2/3", 0.6264], ["Se", "1a", 0, 0, 0]], "relaxed_in": "r²SCAN", "starting_structure": "a calculated one from the Alexandria database"}, "values": {"plasma_frequency_eV": 1.81, "rms_fermi_velocity_1e5_m_per_s": 1.87, "resistivity_times_mean_free_path_1e-16_ohm_m2": 30.0, "lowest_plasma_frequency_eV": 1.78, "highest_plasma_frequency_eV": 1.87, "resistivity_times_mean_free_path_along_best_axis_1e-16_ohm_m2": 29.5, "resistivity_times_mean_free_path_along_worst_axis_1e-16_ohm_m2": 31.0}, "ground_state": {"method": "r²SCAN", "program": "dft", "energy_above_hull_meV_per_atom": 0, "magnetic_order": "antiferromagnetic"}, "notes_on_the_results": {"notes": ["The plasma frequency is 1.78 eV in the ab plane and 1.87 along c, with a root mean square of 1.81. On their own k-mesh, these sums have 0.64 states per eV and atom at the Fermi level.", "The resistivity times λ is 29.5 × 10⁻¹⁶ Ω m² in the ab plane and 31.0 along c, with a harmonic mean of 30.0.", "The remaining notes are on the crystal's structure and ground state.", "The ground state's moments on protactinium are the spins alone, without the orbital moments that spin–orbit coupling brings. The real moments on protactinium, and their order, may be quite different, or they may vanish.", "Only some starts reach its moments, and DFT often gives such a metal moments that the real one lacks, so this one's may not be real.", "r²SCAN puts the filled 5f levels of protactinium too high and the empty ones too low, which can close a gap. Such salts are usually insulators, so the real crystal may well have a gap.", "Spin–orbit coupling takes the ground state's density of states at the Fermi level from 0.71 to 1.28 per eV per atom. So large a change may come from a sharp peak, and is then unreliable.", "Spin–orbit coupling takes the ground state's largest spin moment from 0.33 to 0.08 μB."]}, "run_times": {"this_property": ["r²SCAN single point with band energies, 5 runs (10 atoms, 768 k-points, spin-polarised): from 47 s (bands at 121 k-points) to 95 s (bands at 827 k-points) on 16 vCPUs (Intel Xeon), summing to 5.4 min.", "BoltzTraP2, band interpolation and Boltzmann transport, 3 runs (10 atoms, 18 bands): from 6 s (121 irreducible k-points) to 8 s (827 irreducible k-points) on 4 vCPUs (Intel Xeon), summing to 21 s.", "Together these used 87 vCPU-minutes."]}}